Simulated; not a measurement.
{"formula": "YCuSe2", "space_group": "P2_1/c", "property": "relaxed structure and formation energy", "method": {"name": "r²SCAN", "program": "dft", "known_error": "On compounds other than oxides and halides in our tests, it missed measured formation enthalpies by 0.06 eV per atom and volumes by 1.6% on average. Its competing phases and elements may have used any of our builds. Put on one zero, their energies agreed within 0.13 meV per atom in nine of ten, but about one magnetic run in fifty ended in another state."}, "notes": ["A learned potential took the relaxation's first steps, and DFT finished it. No distortion of lower symmetry was looked for, except any that an order of spins or orbitals brings, so the crystal may be unstable against one.", "The hull is built from a list of measured and predicted phases of these elements, in the same method. Most of those were relaxed by a learned potential and then loosely by DFT, which in a few left the potential's cell as it was.", "In our tests the cohesive energies of 22 transition metals missed by 0.4 eV per atom on average, and a compound carries its elements' errors in proportion.", "A label such as Se1 counts that element's sites, in the structure's order.", "The formation energy is relative to hcp Y (ferromagnetic in r²SCAN, unlike the real metal; the moments lower that metal by about 40 meV per Y atom), fcc Cu and trigonal Se.", "r²SCAN puts Cu's and Ag's filled d levels too high, so such a compound's gap is typically 0.6 to 1.1 eV too narrow, and can close."], "values": {"formation_energy_eV_per_atom": -1.419, "energy_above_hull_meV_per_atom": 15, "cohesive_energy_eV_per_atom": 4.69, "band_gap_eV": 1.21, "gap_is_direct": true, "least_direct_gap_eV": 1.21, "density_g_per_cm3": 6.09, "volume_Å3_per_atom": 21.15, "magnetic_order": "none", "dimensions_of_bonding": 3, "is_polar": false, "nearest_neighbours_Å": {"Cu–Se": 2.43, "Y–Se": 2.87}, "neighbours": {"Y": "7 Se at 2.87 to 3.16 Å", "Cu": "4 Se (2 at 2.43, 1 at 2.49 and 1 at 2.55 Å) and 1 Cu at 2.54 Å [CuSe₄ tetrahedron, angles 102 to 120°]", "Se1": "1 Cu at 2.43 Å and 4 Y at 2.87 to 2.95 Å", "Se2": "3 Cu (1 at 2.43, 1 at 2.49 and 1 at 2.55 Å) and 3 Y (1 at 2.90, 1 at 2.94 and 1 at 3.16 Å)"}, "shortest_distances_of_other_pairs_Å": {"Y–Cu": 3.33}, "lowest_mixture_of_other_formulas": [{"formula": "Y2Se3", "space_group": "Fddd", "share_of_atoms": 0.625, "formation_energy_eV_per_atom": -2.198, "structure_is_from": "the Materials Project"}, {"formula": "Cu3Se2", "space_group": "P-42_1m", "share_of_atoms": 0.312, "formation_energy_eV_per_atom": -0.191, "structure_is_from": "the Materials Project"}, {"formula": "Cu", "share_of_atoms": 0.062}], "energy_above_that_mixture_meV_per_atom": 15}, "measured": ["Measured on CuYSe2 (trigonal, P-3): density 5.57 g/cm³ (X-ray)."], "structure": {"cell": {"a": 6.623, "b": 7.291, "c": 7.052, "beta": 96.34}, "sites": [["Y", "4e", 0.1958, 0.0437, 0.3002], ["Cu", "4e", 0.4218, 0.6542, 0.4518], ["Se", "4e", 0.0719, 0.7251, 0.4963], ["Se", "4e", 0.405, 0.1144, 0.7184]], "relaxed_in": "r²SCAN", "before_relaxation": {"source": "a calculated one from the Open Quantum Materials Database", "space_group": "P2_1/c", "cell": {"a": 6.64, "b": 7.337, "c": 7.087, "beta": 96.44}, "sites": [["Y", "4e", 0.1963, 0.0435, 0.3004], ["Cu", "4e", 0.424, 0.6577, 0.4517], ["Se", "4e", 0.0723, 0.7244, 0.4976], ["Se", "4e", 0.4013, 0.1121, 0.7176]]}}, "notes_on_the_results": {"notes": ["Through its 7 Se, Y shares edges with 7 Y and 4 Cu, and corners with 4 Y and 5 Cu. Through its 4 Se, Cu shares edges with 4 Y and 1 Cu, and corners with 5 Y and 4 Cu (Cu–Se–Cu 101 to 150°).", "Another structure of this formula, one built by analogy with a form of CuScSe₂, in space group C2/m, lies 12 meV per atom below the crystal. That structure has a formation energy of −1.431 eV per atom and 23.2 Å³ per atom, and is listed with 8 atoms in its primitive cell. On its own mesh of k-points, that structure's gap is 1.4 eV in r²SCAN.", "The relaxed crystal is itself among the listed phases, one built by analogy with a form of TbCuSe₂.", "No moments survive from a start with parallel spins.", "The band gap is direct, at Γ."]}, "run_times": {"relaxation_and_ground_state": ["The learned potential PET-MAD, first guess at the structure, which DFT may not use (16 atoms): 13 s on 4 vCPUs (AMD EPYC).", "r²SCAN single point (16 atoms, 36 k-points, spin-polarised): 46 s on 4 vCPUs (AMD EPYC).", "r²SCAN single point (16 atoms, 120 k-points): 11 s on 16 vCPUs (AMD EPYC).", "r²SCAN relaxation (16 atoms, 36 k-points, 6 steps): 15 s on 16 vCPUs (AMD EPYC).", "r²SCAN single point with band energies (16 atoms, 36 k-points, bands at 73 k-points): 14 s on 16 vCPUs (AMD EPYC).", "r²SCAN single point with band energies (16 atoms, 36 k-points, bands at 5 k-points): 25 s on 4 vCPUs (Intel Xeon).", "Together these used 16 vCPU-minutes."]}}